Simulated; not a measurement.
{"formula": "Zn2FeSbO6", "space_group": "P2_1/m", "property": "effective masses", "method": {"name": "r²SCAN+U without spin–orbit coupling or phonons, as the bare bands' conductivity masses, averaged over each edge's carriers at 300 K", "program": "The DFT code and BoltzTraP2 26.3.1"}, "notes": ["A carrier's mass is the harmonic mean over directions.", "The distance to the next band is the least at one k-point, among the states within 0.1 eV of the edge.", "The moments are held in their order, which a real crystal may have lost at 300 K. Another order, even of nearly the same energy, can halve or double a heavy mass.", "These masses can depend strongly on the U, and with the same U two codes differed by a quarter in one of our tests. Real carriers in such a crystal may hop as small polarons, which are left out.", "The remaining notes are on the crystal's structure and ground state.", "In our tests on oxides, the gap in r²SCAN with a U missed measured ones by 0.5 eV on average, and was about as often too wide as too narrow.", "r²SCAN+U can choose the wrong magnetic order, or give one to a crystal that really has none."], "caution": "Some of these results are doubtful; see the notes after them.", "values": {"electron_mass_mₑ": 0.34, "electron_masses_by_direction_mₑ": {"at 6° from [101]": 0.33, "along b": 0.34, "at 7° from [10−1]": 0.36}, "electron_density_of_states_mass_mₑ": 0.33, "effective_density_of_conduction_states_at_300_K_per_cm3": 4.7e+18, "distance_to_the_next_conduction_band_of_its_spin_eV": 0.2, "hole_mass_mₑ": 3.9, "hole_masses_by_direction_mₑ": {"at 14° from [101]": 2.4, "along b": 4.8, "at 15° from [10−1]": 6.9}, "hole_density_of_states_mass_mₑ": 7.9, "effective_density_of_valence_states_at_300_K_per_cm3": 5.6e+20, "distance_to_the_next_valence_band_of_its_spin_eV": 0.0}, "structure": {"cell": {"a": 5.196, "b": 7.622, "c": 5.257, "beta": 90.25}, "sites": [["Zn", "2e", 0.0113, 0.25, 0.5526], ["Zn", "2e", 0.5214, 0.25, 0.0185], ["Fe", "2a", 0, 0, 0], ["Sb", "2d", 0.5, 0, 0.5], ["O", "2e", 0.6305, 0.25, 0.4215], ["O", "2e", 0.8881, 0.25, 0.9222], ["O", "4f", 0.1794, 0.0668, 0.3268], ["O", "4f", 0.3333, 0.0668, 0.818]], "relaxed_in": "r²SCAN+U (U = 2.5 eV on Fe)", "starting_structure": "a calculated one from the Alexandria database"}, "ground_state": {"method": "r²SCAN+U", "program": "dft", "energy_above_hull_meV_per_atom": 73, "magnetic_order": "antiferromagnetic"}, "notes_on_the_results": {"notes": ["Two bands of one spin meet at the valence top, to within 5 meV.", "The magnetic cell is twice as large as the crystal's primitive cell. That folds the bands, so the next band can be the same one, brought from another wavevector.", "The remaining notes are on the crystal's structure and ground state.", "Another structure of this formula, one from Alexandria in space group R3, lies 51 meV per atom below the crystal."], "on_the_method": {"known_error": "We have no test on magnets or on bands as narrow as its holes', whose masses depend strongly on the functional and the U, and whose real carriers often hop as small polarons."}}, "run_times": {"this_property": ["r²SCAN+U single point with band energies, 10 runs (40 atoms, 96 k-points, spin-polarised): from 34 s (bands at 1 k-point) to 2.5 min (bands at 265 k-points) on 16 vCPUs (AMD EPYC), summing to 16 min.", "BoltzTraP2, band interpolation and Boltzmann transport (40 atoms, 24 bands, 642 irreducible k-points): 36 s on 4 vCPUs (AMD EPYC).", "Together these used 4.3 vCPU-hours."]}}